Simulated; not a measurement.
{"formula": "Ni9InGe2", "space_group": "P4/mmm", "property": "optical response and colour of a metal", "method": {"name": "r²SCAN", "program": "dft", "known_error": "In our tests on 21 metals, its reflectance near 633 nm missed the measured one by 4 percentage points in the median, but by 19 to 28 in copper, TiN and AuAl₂, and in an earlier test by 38 in VN."}, "notes": ["The spectrum is that of independent particles, without local fields or spin–orbit coupling. The free electrons' damping isn't calculated, but taken as 0.1 eV. The transitions between bands are smeared by 0.1 eV, and their lifetimes, which would smooth peaks and dips, are left out.", "A reflectance is a flat surface's at normal incidence, and the colour is that of its mirror reflection in daylight. They and ε are means over polarisations. The film is free-standing and has that mean ε, and the sunlight is AM1.5G. The sphere is far smaller than the wavelength, and a value for a range is a mean over photon energy.", "These are the figures of the magnetic order that is given, and can change much with that order. The plasma energy and colour can be far off if the moments are false.", "The lowest plasmon is taken as the first energy at which ε₁ rises through zero with an ε₂ under 2, or under 5 if that zero is sharp. The strongest peak of energy loss can lie far higher. Over 8 eV ε₁ often grazes zero, so the plasmon can be many eV wide, and another zero could have counted. Its energy hasn't been tested against measurement."], "caution": "The crystal's structure or ground state is in some doubt; see the notes after the results.", "structure": {"cell": {"a": 3.593, "c": 10.749}, "sites": [["Ni", "1a", 0, 0, 0], ["Ni", "2e", 0, 0.5, 0.5], ["Ni", "2g", 0, 0, 0.3401], ["Ni", "4i", 0, 0.5, 0.1797], ["In", "1c", 0.5, 0.5, 0], ["Ge", "2h", 0.5, 0.5, 0.3365]], "relaxed_in": "r²SCAN", "starting_structure": "a calculated one from the Alexandria database"}, "values": {"unscreened_plasma_energy_of_free_electrons_eV": 2.44, "least_unscreened_plasma_energy_over_polarisations_eV": 2.11, "polarisation_of_plasmon_and_onset": "across c", "lowest_plasmon_eV": 17.35, "interband_onset_eV": null, "reflectance_percent": {"450 nm": 58, "550 nm": 68, "633 nm": 70, "650 nm": 70}, "permittivity_at_633_nm": {"ε1": -15, "ε2": 25}, "interband_ε2": {"0.5 eV": 45, "0.75 eV": 74, "1 eV": 78, "1.25 eV": 67, "1.5 eV": 47, "2 eV": 23, "3 eV": 9.0, "5 eV": 8.6}, "plasmonic_quality_−ε1/ε2_at_633_nm": 0.6, "colour_CIELAB": {"L*": 86, "a*": -2, "b*": 8, "C*": 9}, "sunlight_absorbed_by_an_opaque_piece_percent": 33, "daylight_through_a_10_nm_film_percent": 22, "width_of_hyperbolic_range_eV": 0.0, "absorption_of_a_small_sphere_in_water_um2_per_um3": {"400 to 700 nm": 19, "700 to 1350 nm": 2.6}, "mean_interband_ε2_from_800_to_2500_nm": 66}, "ground_state": {"method": "r²SCAN", "program": "dft", "energy_above_hull_meV_per_atom": 29, "magnetic_order": "ferromagnetic", "kind_of_order_is_decided_in_this_method": false}, "notes_on_the_results": {"notes": ["The free electrons' plasma energy is 2.44 eV (2.6 across c and 2.1 along c). The plasmon is given for light polarised across c, where the crystal conducts best. That polarisation's ε₁ first rises through zero at 0.30 eV, but with an ε₂ of 48 that is too damped to count as a plasmon. The lowest zero that is sharp, or has little loss, is the plasmon at 17.35 eV.", "Up to 8 eV, the mean ε₂ of the transitions between bands has local peaks of 78 at 1.0 eV and 9.1 at 5.2 eV. For light polarised across c, the ε₂ of the transitions between bands is already over 1 at 0.3 eV, the lowest energy that is looked at, so no onset is given. A clear window, in which it stays under 1 just above the plasmon, is looked for only where the plasmon lies under 5 eV.", "Between 0.5 and 5 eV, a small sphere of it in water absorbs with its most prominent peak at 3.53 eV, where its cross-section for each volume is 46 μm² per μm³ and ε is −0.92 + 7.0i. The sphere's plasmon needs ε₁ near −3.5 and a small ε₂.", "From 1.17 eV to 1.22 eV, ε₁ is negative for one polarisation and positive for another. But to count as hyperbolic it has to be larger in size than ε₂ in both, and no such range is 0.05 eV wide. Within that stretch it comes nearest at 1.19 eV, where ε is −3.1 + 74i across c and 2.3 + 68i along c.", "The remaining notes are on the crystal's structure and ground state.", "The magnetic order is undecided, since the lowest states are too close to rank with confidence. DFT often gives a metal weak moments that the real one lacks, so this one's may not be real."]}, "run_times": {"this_property": ["r²SCAN single point with independent-particle optics (12 atoms, 784 k-points, 196-point k-mesh for the optics, 197 bands, k·p interpolation between the k-points, spin-polarised): 1.7 min on 16 vCPUs (AMD EPYC)."]}}